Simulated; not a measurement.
{"film": "amorphous InGaZnO₄ of low density (5.24 g/cm³)", "defect": "one added H", "method": "Plane-wave PAW DFT in VASP 6.6.1, with the potentials In_d, Ga_d_GW, Zn, O and H, at 450 eV, in a periodic amorphous cell of about 72 metal atoms, made self-consistent at the one k-point (¼, ¼, ¼). Each run begins with a rough one in PBEsol, which in a charged cell gives a BRMIX warning, as it starts from neutral atoms. Every run is a single point at a structure that r²SCAN relaxed in our DFT code, in a cell that a learned potential had quenched. A defect's structure is a minimum from a search about one site. It needn't be the lowest there, nor its charge the stable one. The cell has one defect for about 100 O, and a uniform background cancels any charge. Its O are matched to the perfect film's by the least movement, which also names any vacant site, and a distance from the defect is from the nearest of that site and its H. r²SCAN and LAK are meta-GGAs, and HSE06 is a screened hybrid. A shift is a core electron's binding energy, as XPS sees it, less its element's mean in the perfect cell. An initial-state shift has no hole, and is that of the depth of r²SCAN's 1s level, for the metals too. A shift with the hole comes from the cost in total energy of taking an electron from one atom's O 1s, In 3d, Ga 2p or Zn 2p shell and out of the cell, while the valence electrons relax, without spin, and the atoms and the other core electrons are held. That cost less the 1s level's depth is set against its mean over eight O, or two atoms of that metal, drawn at random from the perfect cell, and the difference is added to the initial-state shift. A defect's cell is aligned with the perfect one on the levels of the half of the atoms that lie furthest from the defect. The atoms described are any hydroxyl's O, the nearest metal to any H on metal and, where electrons are trapped, the nearby metal or pair of metals whose spheres gain most s electrons in r²SCAN. Beside an H, those must also match the metals that hold the electrons in our DFT code. If that leaves no O or no metal, the most changed one is added, which is that within 4 Å whose 1s level the defect moves most, up or down. In, Ga and Zn count as bonded to O within 2.65, 2.35 and 2.5 Å, and to H within 2.45, 2.2 and 2.25, and H to O within 1.3.", "film's_making": "The film is modelled by 8 cubic, periodic and stoichiometric cells of 168 atoms, with no surface and no hydrogen of their own. A learned potential cooled each from a melt, at 10 K/ps from 1,900 to 700 K, in a swollen box that it then released, which left it less dense, with wider voids. r²SCAN relaxed the cells to zero pressure, though a cube keeps a shear stress of about 1 GPa, and aged them: it put a vacancy (neutral, and +2) or a proton at each O, or a hydride beside each metal atom, relaxed, undid that and relaxed again, and kept any form that was over 0.04 eV lower with no O–O or metal–metal bond. A wider search can still find lower ones. A sputtered or ALD film isn't made so, and its structure may differ.", "known_errors": "An initial-state shift can have the wrong sign beside a defect: in our first 450 or so defects, r²SCAN's hole added 0.4 to 1.0 eV at a hydroxyl, and took 0.3 to 1.0 eV from a metal with trapped electrons, 0.2 ± 0.1 from a hydride's metal and 0.1 ± 0.2 from an O beside a vacancy. Beside a charged defect that was alone, with no free carriers, the shifts would be roughly 0.2 eV higher for each positive charge and lower for each negative one, which can be 100% of them, and that isn't added. The few drawn atoms leave the zero of the shifts with a hole unsure by about 0.04 eV, or 8% of a shift of 0.5 eV. In five defects' cells, a cutoff of 600 eV or four k-points moved r²SCAN's shifts by at most 0.01 eV, or 2% of their mean size. Between gases, such shifts were within about 5% of those of PySCF with all electrons, though each metal had only two or three gases. No larger cell was tried, and no second code has repeated a film.", "lab_check": "Against hydroxyls' measured O 1s shifts in eight crystalline hydroxides and oxyhydroxides, r²SCAN's were 14% (0.16 eV) off on average, mostly too small, which passes our bar of 25%. LAK's and HSE06's were 12% off. In amorphous InGaZnO₄, ZnGa₂O₄ and ZnAl₂O₄, seven separations of O 1s from a metal's line, less the same in that metal's own oxide, were 92% (0.23 eV) off in r²SCAN, which misses that bar, though the sources themselves scatter by 0.1 to 0.3 eV. The shifts of metal–metal bonds in GaSe and InSe had the right sign and were 33% too small, but are too few for a test. No shift at a vacancy or a hydride was checked.", "series": "XPS shifts: added H atoms in amorphous InGaZnO₄ of low density (5.24 g/cm³)", "cell": {"name": "cell 6, site 162", "atoms_with_no_defect": "In24 Ga24 Zn24 O96", "side_Å": 13.49, "film's_density_g/cm³": 5.24}, "charge": "+1", "hydrogen_is": "a hydroxyl", "atoms_within_4_Å_of_the_defect_or_described_below,_by_their_numbers_in_this_cell,_xyz_in_Å": "H 168: 0.00 0.00 0.00; O 162: 0.24 0.24 -0.90; O 101: 0.52 -2.30 0.39; Zn 53: -0.02 -1.30 -2.08; In 1: -0.69 1.91 -1.84; Ga 37: 2.15 -2.35 -0.41; Ga 31: -0.81 -3.32 -0.23; Zn 57: 3.37 0.51 -0.77; O 89: 3.33 -1.10 0.23; O 75: -2.61 0.95 -2.18; O 122: 0.44 3.44 0.69; O 150: 1.25 2.62 -2.03; O 117: 1.90 -2.06 -2.28; O 137: -1.01 -2.95 -1.99; O 96: -3.59 -0.67 0.65; O 157: -0.64 -0.33 -3.65; Ga 33: 1.86 3.21 -0.38; O 144: 3.26 2.15 0.12; O 138: -2.00 3.29 -0.88", "atoms": [{"line": "O 1s of atom 162", "is": "a hydroxyl's O", "neighbours_(and_how_many_O_each_metal_has)": "Zn at 1.96 Å (4 O), In at 2.13 Å (5 O); H at 0.966 Å", "from_the_defect_Å": 0.97, "in_the_perfect_film": "Zn at 1.89 Å (4 O), Zn at 1.99 Å (4 O), In at 2.08 Å (5 O)", "moved_from_there_Å": 0.41, "initial-state_shift_in_r²SCAN_eV": 0.78, "of_which_the_change_from_the_perfect_film_eV": 1.23, "shift_with_the_hole_eV": {"r²SCAN": 1.56, "LAK": 1.67, "HSE06": 1.58}}, {"line": "Zn 2p of atom 57", "is": "the most changed metal within 4 Å", "neighbours": "O at 1.87, 1.90 and 1.94 Å; nearest metal Ga at 3.12 Å", "from_the_defect_Å": 3.5, "in_the_perfect_film": "O at 1.96, 1.98, 1.99 and 2.12 Å; nearest metal Ga at 2.94 Å", "moved_from_there_Å": 0.8, "initial-state_shift_in_r²SCAN_eV": 0.92, "of_which_the_change_from_the_perfect_film_eV": 1.13, "shift_with_the_hole_eV": {"r²SCAN": 1.02, "LAK": 0.96, "HSE06": 1.08}}], "other_atoms_within_4_Å": {"columns": "the atom (and its neighbours), its distance from the defect in Å, its initial-state shift in r²SCAN, and the change in that from the perfect film, in eV", "rows": ["O 101 (Ga2, was Ga2Zn) 2.39 -0.17 -0.19", "Zn 53 (4 O) 2.45 0.13 0.08", "In 1 (5 O) 2.74 0.31 0.17", "Ga 37 (4 O) 3.21 0.25 0.14", "Ga 31 (4 O) 3.43 0.08 -0.08", "O 89 (GaZn2) 3.52 0.60 0.55", "O 75 (In4) 3.53 0.37 0.04", "O 122 (InGaZn) 3.54 -0.01 0.12", "O 150 (In2Ga) 3.54 0.20 0.32", "O 117 (InGa2Zn) 3.61 0.97 0.10", "O 137 (InGaZn) 3.70 -0.09 -0.15", "O 96 (InGa2) 3.71 0.47 0.07", "O 157 (InGaZn) 3.72 0.12 0.18", "Ga 33 (4 O) 3.73 -0.10 0.26", "O 144 (Ga2Zn) 3.91 0.45 0.49", "O 138 (In3) 3.95 -0.43 0.06"]}, "initial-state_shifts_in_r²SCAN_of_the_cell's_95_O_other_than_a_hydroxyl's": {"mean_change_from_the_perfect_film_of_the_11_within_4_Å_eV": 0.14, "greatest_eV": {"here": 1.07, "at_the_same_sites_in_the_perfect_film": 1.04}, "number_over_+0.8_eV": {"here": 6, "at_the_same_sites_in_the_perfect_film": 4}}, "rough_addition_to_the_shifts_beside_the_defect_if_it_were_alone,_with_no_background_or_free_carriers,_as_a_point_charge_in_the_film's_calculated_static_permittivity_eV": 0.25, "mean_seconds_for_one_hole_on_16_vCPUs,_with_the_last_two_starting_from_r²SCAN's_orbitals": {"the start in PBEsol": 299, "r²SCAN": 530, "LAK": 602, "HSE06": 3118}, "run_times": ["r²SCAN ground state, with core levels and field gradients, in VASP, 2 runs (168 to 169 atoms): 810 to 827 s each on 16 vCPUs (AMD EPYC).", "single points with a core hole in r²SCAN, then LAK, then HSE06, in VASP, 2 runs (169 atoms): 4,208 to 4,892 s each on 16 vCPUs (AMD EPYC).", "LAK ground state, with core levels and field gradients, in VASP (169 atoms): 739 s on 16 vCPUs (Intel Xeon).", "HSE06 ground state, with core levels and field gradients, in VASP (169 atoms): 2,990 s on 16 vCPUs (Intel Xeon)."]}